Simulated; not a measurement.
{"material": "amorphous Al₀.₅Ca₀.₅O₀.₇₆N₀.₃₃ on 4H-SiC", "family": "amorphous insulators on GaN and silicon carbide", "design": {"channel": "4H-SiC", "host": "Al", "guest": "Ca", "share": 0.5, "nitrogen": 0.3}, "what": "one periodic stack of amorphous Al₀.₅Ca₀.₅O₀.₇₆N₀.₃₃ and 4H-SiC(0001), with two interfaces", "formula": "Al28Ca28C120H24N22O49Si120", "method": "Quenched from the melt with the learned potential PET-MAD, and partly relaxed in r²SCAN with the channel's inner planes held. The barriers use this stack's line-up, HSE06 edges for the channel, and dielectric-dependent PBE0 edges for the vibrating glass. The channel is two mirrored halves, whose backs are capped with hydrogen and face each other across a gap.", "check_against_measurements": {"summary": "Barriers for holes were compared with 18 photoemission values from three groups, mostly of simple oxides on GaN. A change of insulator within one group's values was 0.63 eV off, against 1.03 eV for predicting no change, but among the metal oxides alone it was hardly better than predicting no change. Barriers for electrons failed the same check (1.6 eV off, no better than no change), and oxynitrides, the interface's own dipole and the other properties are unchecked.", "properties": {"barrier for holes": {"bar": "missed, with an error in a change of 0.63 eV, where 0.5 was allowed and predicting no change gives 1.03", "least_change_taken_as_resolved": "0.65 eV"}}, "failed": {"barrier for electrons": "an error in a change of 1.63 eV, against a bar of 0.50 and 1.60 for predicting no change"}}, "known_limit": "Against 12 measured cases on GaN and SiC, ten of this method's conduction edges were within about 0.8 eV, as often high as low. MgO's was about 3 eV too low, and that of an oxide of Al and Ti 1.5 eV too high. So a change in the barrier for electrons between insulators was no better than predicting none.", "caveats": ["By our own rule, a cell is partly crystallised if its cations' strongest Bragg peak is over half a perfect crystal's. Glassy ones have 0.15 to 0.4 of it, and some lie between.", "The hybrid's gaps of these glasses can miss those of real films by about 2 eV either way. Silica's is 9.9 eV against a measured 8.9 (Afanas'ev and Stesmans, 2000), and MgO's barriers on GaN are 2.3 eV for holes and 0.1 for electrons, against a measured 1.2 and 2.8 (Supardan and colleagues, 2019)."], "against_photoemission": "This very pair wasn't compared. In the check's Al₂O₃ on 4H-SiC, the insulator's conduction edge over the channel's valence edge is 0.82 eV below one group's measured value, and the barrier for holes is 0.71 eV above one group's measured value. In the check's Al₂Hf₂O₇ on 4H-SiC, the insulator's conduction edge over the channel's valence edge is 0.24 eV below one group's measured value, and the barrier for holes is 1.01 eV above one group's measured value. Nitrogen moves the valence edge, and this design may miss by another amount.", "quench_ps": 13.8, "partly_crystallised": false, "strongest_bragg_peak_of_the_cations": 0.249, "barriers_ev": {"electrons": 1.214, "holes": -0.008}, "r2scan_gap_at_one_k_point_ev": 0.313, "largest_force_left_ev_angstrom": 0.121, "structure_from_learned_potential": {"lattice_angstrom": [[9.228, 5.328, 0.0], [-9.228, 5.328, 0.0], [0.0, 0.0, 47.646]], "sites_fractional": [["Si", 0.0008, 0.5027, 0.5746], ["Si", 0.1691, 0.8433, 0.5744], ["Si", 0.0049, 0.0046, 0.577], ["Si", 0.1648, 0.3332, 0.575], ["Si", 0.3323, 0.679, 0.5731], ["Si", 0.3441, 0.1774, 0.5783], ["Si", 0.5098, 0.5066, 0.5715], ["Si", 0.6676, 0.8321, 0.575], ["Si", 0.5049, 0.0047, 0.5751], ["Si", 0.6725, 0.3401, 0.5758], ["Si", 0.8389, 0.6738, 0.578], ["Si", 0.8326, 0.1654, 0.5753], ["C", 0.1644, 0.6717, 0.561], ["C", 0.3388, 0.0074, 0.5631], ["C", 0.1724, 0.1708, 0.563], ["C", 0.3351, 0.5064, 0.5631], ["C", 0.5037, 0.8379, 0.5615], ["C", 0.5054, 0.3372, 0.5613], ["C", 0.674, 0.6733, 0.561], ["C", 0.8348, 0.0006, 0.5628], ["C", 0.6696, 0.1716, 0.5624], ["C", 0.8366, 0.5053, 0.5626], ["C", 0.0021, 0.8386, 0.5623], ["C", 0.9989, 0.3342, 0.5624], ["Si", 0.1656, 0.6674, 0.5217], ["Si", 0.3341, 0.0019, 0.5228], ["Si", 0.1679, 0.1669, 0.523], ["Si", 0.3332, 0.5007, 0.5224], ["Si", 0.501, 0.8342, 0.5219], ["Si", 0.5006, 0.333, 0.5221], ["Si", 0.669, 0.6685, 0.5219], ["Si", 0.8337, 0.9998, 0.5227], ["Si", 0.6671, 0.1678, 0.5225], ["Si", 0.8337, 0.5012, 0.5227], ["Si", 0.9999, 0.8341, 0.5228], ["Si", 0.9991, 0.3329, 0.5223], ["C", 0.1667, 0.5, 0.5092], ["C", 0.3333, 0.8333, 0.5092], ["C", 0.1667, 1.0, 0.5092], ["C", 0.3333, 0.3333, 0.5092], ["C", 0.5, 0.6667, 0.5092], ["C", 0.5, 0.1667, 0.5092], ["C", 0.6667, 0.5, 0.5092], ["C", 0.8333, 0.8333, 0.5092], ["C", 0.6667, 1.0, 0.5092], ["C", 0.8333, 0.3333, 0.5092], ["C", 0.0, 0.6667, 0.5092], ["C", 0.0, 0.1667, 0.5092], ["Si", 0.1667, 0.5, 0.4695], ["Si", 0.3333, 0.8333, 0.4695], ["Si", 0.1667, 1.0, 0.4695], ["Si", 0.3333, 0.3333, 0.4695], ["Si", 0.5, 0.6667, 0.4695], ["Si", 0.5, 0.1667, 0.4695], ["Si", 0.6667, 0.5, 0.4695], ["Si", 0.8333, 0.8333, 0.4695], ["Si", 0.6667, 1.0, 0.4695], ["Si", 0.8333, 0.3333, 0.4695], ["Si", 0.0, 0.6667, 0.4695], ["Si", 0.0, 0.1667, 0.4695], ["C", 0.1667, 0.6667, 0.4562], ["C", 0.3333, 0.0, 0.4562], ["C", 0.1667, 0.1667, 0.4562], ["C", 0.3333, 0.5, 0.4562], ["C", 0.5, 0.8333, 0.4562], ["C", 0.5, 0.3333, 0.4562], ["C", 0.6667, 0.6667, 0.4562], ["C", 0.8333, 0.0, 0.4562], ["C", 0.6667, 0.1667, 0.4562], ["C", 0.8333, 0.5, 0.4562], ["C", 0.0, 0.8333, 0.4562], ["C", 0.0, 0.3333, 0.4562], ["Si", 0.1667, 0.6667, 0.4166], ["Si", 0.3333, 0.0, 0.4166], ["Si", 0.1667, 0.1667, 0.4166], ["Si", 0.3333, 0.5, 0.4166], ["Si", 0.5, 0.8333, 0.4166], ["Si", 0.5, 0.3333, 0.4166], ["Si", 0.6667, 0.6667, 0.4166], ["Si", 0.8333, 0.0, 0.4166], ["Si", 0.6667, 0.1667, 0.4166], ["Si", 0.8333, 0.5, 0.4166], ["Si", 0.0, 0.8333, 0.4166], ["Si", 0.0, 0.3333, 0.4166], ["C", 1.0, 0.5, 0.4035], ["C", 0.1667, 0.8333, 0.4035], ["C", 0.0, 0.0, 0.4035], ["C", 0.1667, 0.3333, 0.4035], ["C", 0.3333, 0.6667, 0.4035], ["C", 0.3333, 0.1667, 0.4035], ["C", 0.5, 0.5, 0.4035], ["C", 0.6667, 0.8333, 0.4035], ["C", 0.5, 1.0, 0.4035], ["C", 0.6667, 0.3333, 0.4035], ["C", 0.8333, 0.6667, 0.4035], ["C", 0.8333, 0.1667, 0.4035], ["Si", 1.0, 0.5, 0.3638], ["Si", 0.1667, 0.8333, 0.3638], ["Si", 0.0, 0.0, 0.3638], ["Si", 0.1667, 0.3333, 0.3638], ["Si", 0.3333, 0.6667, 0.3638], ["Si", 0.3333, 0.1667, 0.3638], ["Si", 0.5, 0.5, 0.3638], ["Si", 0.6667, 0.8333, 0.3638], ["Si", 0.5, 1.0, 0.3638], ["Si", 0.6667, 0.3333, 0.3638], ["Si", 0.8333, 0.6667, 0.3638], ["Si", 0.8333, 0.1667, 0.3638], ["C", 0.1667, 0.6667, 0.3505], ["C", 0.3333, 0.0, 0.3505], ["C", 0.1667, 0.1667, 0.3505], ["C", 0.3333, 0.5, 0.3505], ["C", 0.5, 0.8333, 0.3505], ["C", 0.5, 0.3333, 0.3505], ["C", 0.6667, 0.6667, 0.3505], ["C", 0.8333, 0.0, 0.3505], ["C", 0.6667, 0.1667, 0.3505], ["C", 0.8333, 0.5, 0.3505], ["C", 0.0, 0.8333, 0.3505], ["C", 0.0, 0.3333, 0.3505], ["H", 0.1667, 0.6667, 0.3281], ["H", 0.3333, 0.0, 0.3281], ["H", 0.1667, 0.1667, 0.3281], ["H", 0.3333, 0.5, 0.3281], ["H", 0.5, 0.8333, 0.3281], ["H", 0.5, 0.3333, 0.3281], ["H", 0.6667, 0.6667, 0.3281], ["H", 0.8333, 0.0, 0.3281], ["H", 0.6667, 0.1667, 0.3281], ["H", 0.8333, 0.5, 0.3281], ["H", 0.0, 0.8333, 0.3281], ["H", 0.0, 0.3333, 0.3281], ["Si", 0.9938, 0.4989, 0.0074], ["Si", 0.1649, 0.8367, 0.0064], ["Si", 0.9964, 0.005, 0.999], ["Si", 0.1647, 0.3338, 0.0008], ["Si", 0.3363, 0.6645, 0.9977], ["Si", 0.3276, 0.1705, 0.999], ["Si", 0.5012, 0.4985, 0.0004], ["Si", 0.665, 0.8328, 0.9979], ["Si", 0.4969, 0.9975, 0.9975], ["Si", 0.6596, 0.3301, 0.998], ["Si", 0.8322, 0.6646, 0.9969], ["Si", 0.826, 0.1662, 0.001], ["C", 0.1662, 0.6672, 0.0115], ["C", 0.3328, 0.0021, 0.0124], ["C", 0.1615, 0.1668, 0.0136], ["C", 0.3317, 0.4993, 0.0128], ["C", 0.4973, 0.8323, 0.012], ["C", 0.4962, 0.3308, 0.0138], ["C", 0.6678, 0.6681, 0.0126], ["C", 0.8301, 0.0003, 0.0131], ["C", 0.6601, 0.1643, 0.0126], ["C", 0.8284, 0.4986, 0.0135], ["C", 0.9972, 0.8359, 0.0116], ["C", 0.9976, 0.3337, 0.014], ["Si", 0.1676, 0.6671, 0.0537], ["Si", 0.3342, 0.0013, 0.053], ["Si", 0.1661, 0.1671, 0.0529], ["Si", 0.3342, 0.5001, 0.0526], ["Si", 0.5005, 0.8332, 0.0519], ["Si", 0.4994, 0.3329, 0.0526], ["Si", 0.6669, 0.6671, 0.0521], ["Si", 0.8323, 0.9996, 0.0526], ["Si", 0.6647, 0.1656, 0.0523], ["Si", 0.831, 0.4993, 0.0533], ["Si", 0.9986, 0.8342, 0.0528], ["Si", 0.9993, 0.3326, 0.0539], ["C", 0.1667, 0.5, 0.0659], ["C", 0.3333, 0.8333, 0.0659], ["C", 0.1667, 1.0, 0.0659], ["C", 0.3333, 0.3333, 0.0659], ["C", 0.5, 0.6667, 0.0659], ["C", 0.5, 0.1667, 0.0659], ["C", 0.6667, 0.5, 0.0659], ["C", 0.8333, 0.8333, 0.0659], ["C", 0.6667, 1.0, 0.0659], ["C", 0.8333, 0.3333, 0.0659], ["C", 0.0, 0.6667, 0.0659], ["C", 0.0, 0.1667, 0.0659], ["Si", 0.1667, 0.5, 0.1057], ["Si", 0.3333, 0.8333, 0.1057], ["Si", 0.1667, 1.0, 0.1057], ["Si", 0.3333, 0.3333, 0.1057], ["Si", 0.5, 0.6667, 0.1057], ["Si", 0.5, 0.1667, 0.1057], ["Si", 0.6667, 0.5, 0.1057], ["Si", 0.8333, 0.8333, 0.1057], ["Si", 0.6667, 1.0, 0.1057], ["Si", 0.8333, 0.3333, 0.1057], ["Si", 0.0, 0.6667, 0.1057], ["Si", 0.0, 0.1667, 0.1057], ["C", 0.1667, 0.6667, 0.1189], ["C", 0.3333, 0.0, 0.1189], ["C", 0.1667, 0.1667, 0.1189], ["C", 0.3333, 0.5, 0.1189], ["C", 0.5, 0.8333, 0.1189], ["C", 0.5, 0.3333, 0.1189], ["C", 0.6667, 0.6667, 0.1189], ["C", 0.8333, 0.0, 0.1189], ["C", 0.6667, 0.1667, 0.1189], ["C", 0.8333, 0.5, 0.1189], ["C", 0.0, 0.8333, 0.1189], ["C", 0.0, 0.3333, 0.1189], ["Si", 0.1667, 0.6667, 0.1585], ["Si", 0.3333, 0.0, 0.1585], ["Si", 0.1667, 0.1667, 0.1585], ["Si", 0.3333, 0.5, 0.1585], ["Si", 0.5, 0.8333, 0.1585], ["Si", 0.5, 0.3333, 0.1585], ["Si", 0.6667, 0.6667, 0.1585], ["Si", 0.8333, 0.0, 0.1585], ["Si", 0.6667, 0.1667, 0.1585], ["Si", 0.8333, 0.5, 0.1585], ["Si", 0.0, 0.8333, 0.1585], ["Si", 0.0, 0.3333, 0.1585], ["C", 1.0, 0.5, 0.1716], ["C", 0.1667, 0.8333, 0.1716], ["C", 0.0, 0.0, 0.1716], ["C", 0.1667, 0.3333, 0.1716], ["C", 0.3333, 0.6667, 0.1716], ["C", 0.3333, 0.1667, 0.1716], ["C", 0.5, 0.5, 0.1716], ["C", 0.6667, 0.8333, 0.1716], ["C", 0.5, 1.0, 0.1716], ["C", 0.6667, 0.3333, 0.1716], ["C", 0.8333, 0.6667, 0.1716], ["C", 0.8333, 0.1667, 0.1716], ["Si", 1.0, 0.5, 0.2114], ["Si", 0.1667, 0.8333, 0.2114], ["Si", 0.0, 0.0, 0.2114], ["Si", 0.1667, 0.3333, 0.2114], ["Si", 0.3333, 0.6667, 0.2114], ["Si", 0.3333, 0.1667, 0.2114], ["Si", 0.5, 0.5, 0.2114], ["Si", 0.6667, 0.8333, 0.2114], ["Si", 0.5, 1.0, 0.2114], ["Si", 0.6667, 0.3333, 0.2114], ["Si", 0.8333, 0.6667, 0.2114], ["Si", 0.8333, 0.1667, 0.2114], ["C", 0.1667, 0.6667, 0.2246], ["C", 0.3333, 0.0, 0.2246], ["C", 0.1667, 0.1667, 0.2246], ["C", 0.3333, 0.5, 0.2246], ["C", 0.5, 0.8333, 0.2246], ["C", 0.5, 0.3333, 0.2246], ["C", 0.6667, 0.6667, 0.2246], ["C", 0.8333, 0.0, 0.2246], ["C", 0.6667, 0.1667, 0.2246], ["C", 0.8333, 0.5, 0.2246], ["C", 0.0, 0.8333, 0.2246], ["C", 0.0, 0.3333, 0.2246], ["H", 0.1667, 0.6667, 0.2471], ["H", 0.3333, 0.0, 0.2471], ["H", 0.1667, 0.1667, 0.2471], ["H", 0.3333, 0.5, 0.2471], ["H", 0.5, 0.8333, 0.2471], ["H", 0.5, 0.3333, 0.2471], ["H", 0.6667, 0.6667, 0.2471], ["H", 0.8333, 0.0, 0.2471], ["H", 0.6667, 0.1667, 0.2471], ["H", 0.8333, 0.5, 0.2471], ["H", 0.0, 0.8333, 0.2471], ["H", 0.0, 0.3333, 0.2471], ["O", 0.0495, 0.1842, 0.6758], ["N", 0.6567, 0.0035, 0.6637], ["O", 0.3534, 0.3388, 0.6999], ["O", 0.3157, 0.6957, 0.6076], ["Al", 0.6768, 0.1628, 0.6826], ["O", 0.6858, 0.0821, 0.8901], ["N", 0.2808, 0.4903, 0.6656], ["Ca", 0.0171, 0.0189, 0.7145], ["Al", 0.5916, 0.2364, 0.7919], ["O", 0.6759, 0.3523, 0.6108], ["O", 0.4821, 0.7913, 0.8854], ["O", 0.3007, 0.795, 0.7357], ["O", 0.6673, 0.8414, 0.9639], ["Ca", 0.0231, 0.8187, 0.8713], ["Al", 0.1751, 0.6623, 0.8258], ["Ca", 0.2005, 0.8982, 0.7603], ["Ca", 0.5008, 0.0786, 0.7354], ["Al", 0.6971, 0.6867, 0.6336], ["Al", 0.1765, 0.3487, 0.6901], ["Al", 0.5307, 0.9502, 0.8657], ["Ca", 0.8032, 0.3134, 0.9316], ["O", 0.6466, 0.3695, 0.82], ["Al", 0.3718, 0.6015, 0.8757], ["Ca", 0.0122, 0.8572, 0.644], ["Ca", 0.3632, 0.3222, 0.7507], ["O", 0.8813, 0.5402, 0.7145], ["O", 0.1558, 0.3355, 0.6092], ["N", 0.9839, 0.5083, 0.8254], ["Ca", 0.2494, 0.6622, 0.6932], ["O", 0.0891, 0.2183, 0.7521], ["Ca", 0.811, 0.1949, 0.8282], ["Ca", 0.9159, 0.8096, 0.7977], ["N", 0.8944, 0.0241, 0.8103], ["Al", 0.3345, 0.1495, 0.6952], ["N", 0.0852, 0.4204, 0.7116], ["Al", 0.6936, 0.8741, 0.6837], ["O", 0.9543, 0.2072, 0.9177], ["O", 0.2398, 0.5228, 0.9019], ["O", 0.4843, 0.9932, 0.9634], ["Al", 0.6637, 0.5047, 0.9479], ["O", 0.8181, 0.1454, 0.6099], ["O", 0.0135, 0.0105, 0.6109], ["Al", 0.8116, 0.479, 0.8422], ["O", 0.2052, 0.034, 0.6706], ["O", 0.8309, 0.3365, 0.6712], ["Al", 0.8634, 0.6493, 0.7416], ["O", 0.2623, 0.5823, 0.8456], ["O", 0.7512, 0.2193, 0.7187], ["N", 0.8881, 0.9404, 0.8802], ["O", 0.5331, 0.5172, 0.6057], ["N", 0.5894, 0.503, 0.6566], ["N", 0.4866, 0.5232, 0.8668], ["Ca", 0.4006, 0.5819, 0.8084], ["Ca", 0.6388, 0.4144, 0.7067], ["N", 0.6591, 0.3371, 0.9631], ["Al", 0.8666, 0.0962, 0.8886], ["O", 0.7893, 0.8147, 0.6614], ["O", 0.6739, 0.5931, 0.7369], ["O", 0.6426, 0.6065, 0.9194], ["Al", 0.5314, 0.3712, 0.6257], ["Al", 0.3057, 0.004, 0.8359], ["O", 0.7728, 0.9433, 0.7172], ["O", 0.3335, 0.6536, 0.964], ["N", 0.838, 0.6799, 0.6134], ["N", 0.8743, 0.6006, 0.7777], ["Al", 0.1449, 0.4045, 0.7462], ["Ca", 0.632, 0.5126, 0.7836], ["O", 0.3091, 0.1669, 0.9658], ["Ca", 0.14, 0.1859, 0.7978], ["Al", 0.6352, 0.5132, 0.8877], ["O", 0.1443, 0.3241, 0.9664], ["Al", 0.4667, 0.9161, 0.8007], ["N", 0.6119, 0.3425, 0.9051], ["Al", 0.4558, 0.5248, 0.679], ["Al", 0.9883, 0.0487, 0.8468], ["O", 0.1742, 0.8427, 0.6094], ["Al", 0.906, 0.3916, 0.7069], ["Ca", 0.6804, 0.7551, 0.8564], ["O", 0.9877, 0.0195, 0.9644], ["Ca", 0.9771, 0.2958, 0.6421], ["Ca", 0.4919, 0.8263, 0.9353], ["N", 0.8014, 0.6159, 0.8634], ["O", 0.1957, 0.8151, 0.8441], ["Ca", 0.8264, 0.1217, 0.7528], ["O", 0.663, 0.7248, 0.8018], ["N", 0.59, 0.927, 0.8309], ["N", 0.4538, 0.0755, 0.8641], ["N", 0.2987, 0.742, 0.7955], ["Al", 0.9893, 0.1762, 0.9515], ["O", 0.3703, 0.3625, 0.8], ["O", 0.8418, 0.1823, 0.967], ["Ca", 0.0558, 0.4316, 0.8706], ["O", 0.6547, 0.8231, 0.6111], ["Ca", 0.8454, 0.5126, 0.6433], ["O", 0.5292, 0.7045, 0.6926], ["O", 0.9761, 0.2033, 0.8592], ["O", 0.2792, 0.0886, 0.73], ["O", 0.7799, 0.2706, 0.7857], ["Ca", 0.8247, 0.822, 0.934], ["Al", 0.1573, 0.6808, 0.6231], ["N", 0.1604, 0.0561, 0.8371], ["N", 0.5072, 0.1646, 0.6874], ["Ca", 0.5787, 0.7373, 0.7399], ["Ca", 0.3875, 0.023, 0.6437], ["O", 0.5068, 0.493, 0.9665], ["N", 0.3737, 0.2001, 0.6141], ["O", 0.0133, 0.5118, 0.6099], ["O", 0.9788, 0.8418, 0.7453], ["O", 0.5215, 0.9979, 0.6094], ["Ca", 0.421, 0.3108, 0.8428], ["Al", 0.6677, 0.9903, 0.6264], ["Ca", 0.3526, 0.5308, 0.6233], ["Ca", 0.4556, 0.1592, 0.937], ["Al", 0.2632, 0.6582, 0.7616], ["Al", 0.7009, 0.9063, 0.8038], ["O", 0.5575, 0.292, 0.7589], ["O", 0.0738, 0.4909, 0.7675], ["Ca", 0.3291, 0.4649, 0.9371], ["Ca", 0.1793, 0.179, 0.6383], ["Al", 0.9241, 0.4699, 0.788], ["N", 0.3393, 0.5395, 0.7536], ["Al", 0.6225, 0.2211, 0.8795], ["N", 0.4217, 0.0615, 0.8004], ["N", 0.8371, 0.6564, 0.9623], ["O", 0.7951, 0.3319, 0.8642], ["O", 0.6092, 0.9374, 0.7741], ["O", 0.1112, 0.6888, 0.6573]]}, "structure_after_r2scan": {"lattice_angstrom": [[9.228, 5.328, 0.0], [-9.228, 5.328, 0.0], [0.0, 0.0, 47.646]], "sites_fractional": [["Si", 0.997, 0.4953, 0.5744], ["Si", 0.1665, 0.8358, 0.5745], ["Si", 0.0027, 0.9997, 0.5765], ["Si", 0.163, 0.3281, 0.5749], ["Si", 0.3299, 0.6719, 0.5736], ["Si", 0.3406, 0.1705, 0.578], ["Si", 0.5069, 0.5015, 0.5718], ["Si", 0.6649, 0.8259, 0.5747], ["Si", 0.5018, 0.9989, 0.5749], ["Si", 0.67, 0.334, 0.5756], ["Si", 0.8353, 0.6654, 0.578], ["Si", 0.8287, 0.1584, 0.5754], ["C", 0.1625, 0.6656, 0.5612], ["C", 0.3354, 0.0009, 0.5629], ["C", 0.17, 0.166, 0.5626], ["C", 0.3334, 0.5014, 0.563], ["C", 0.5008, 0.8322, 0.5615], ["C", 0.5031, 0.3327, 0.5613], ["C", 0.6714, 0.6675, 0.561], ["C", 0.8325, 0.9952, 0.5625], ["C", 0.6671, 0.1664, 0.5622], ["C", 0.8343, 0.4995, 0.5623], ["C", 0.9998, 0.8327, 0.5625], ["C", 0.9962, 0.3281, 0.5624], ["Si", 0.1653, 0.6665, 0.5219], ["Si", 0.3335, 0.0007, 0.5229], ["Si", 0.1676, 0.1661, 0.523], ["Si", 0.3331, 0.5001, 0.5225], ["Si", 0.5003, 0.8331, 0.5221], ["Si", 0.5004, 0.3324, 0.5222], ["Si", 0.6687, 0.6676, 0.522], ["Si", 0.8333, 0.9989, 0.5227], ["Si", 0.6668, 0.167, 0.5225], ["Si", 0.8333, 0.5002, 0.5227], ["Si", 0.9995, 0.833, 0.5229], ["Si", 0.9984, 0.3317, 0.5225], ["C", 0.1667, 0.5, 0.5092], ["C", 0.3333, 0.8333, 0.5092], ["C", 0.1667, 1.0, 0.5092], ["C", 0.3333, 0.3333, 0.5092], ["C", 0.5, 0.6667, 0.5092], ["C", 0.5, 0.1667, 0.5092], ["C", 0.6667, 0.5, 0.5092], ["C", 0.8333, 0.8333, 0.5092], ["C", 0.6667, 1.0, 0.5092], ["C", 0.8333, 0.3333, 0.5092], ["C", 0.0, 0.6667, 0.5092], ["C", 0.0, 0.1667, 0.5092], ["Si", 0.1667, 0.5, 0.4695], ["Si", 0.3333, 0.8333, 0.4695], ["Si", 0.1667, 1.0, 0.4695], ["Si", 0.3333, 0.3333, 0.4695], ["Si", 0.5, 0.6667, 0.4695], ["Si", 0.5, 0.1667, 0.4695], ["Si", 0.6667, 0.5, 0.4695], ["Si", 0.8333, 0.8333, 0.4695], ["Si", 0.6667, 1.0, 0.4695], ["Si", 0.8333, 0.3333, 0.4695], ["Si", 0.0, 0.6667, 0.4695], ["Si", 0.0, 0.1667, 0.4695], ["C", 0.1667, 0.6667, 0.4562], ["C", 0.3333, 0.0, 0.4562], ["C", 0.1667, 0.1667, 0.4562], ["C", 0.3333, 0.5, 0.4562], ["C", 0.5, 0.8333, 0.4562], ["C", 0.5, 0.3333, 0.4562], ["C", 0.6667, 0.6667, 0.4562], ["C", 0.8333, 0.0, 0.4562], ["C", 0.6667, 0.1667, 0.4562], ["C", 0.8333, 0.5, 0.4562], ["C", 0.0, 0.8333, 0.4562], ["C", 0.0, 0.3333, 0.4562], ["Si", 0.1667, 0.6667, 0.4166], ["Si", 0.3333, 0.0, 0.4166], ["Si", 0.1667, 0.1667, 0.4166], ["Si", 0.3333, 0.5, 0.4166], ["Si", 0.5, 0.8333, 0.4166], ["Si", 0.5, 0.3333, 0.4166], ["Si", 0.6667, 0.6667, 0.4166], ["Si", 0.8333, 0.0, 0.4166], ["Si", 0.6667, 0.1667, 0.4166], ["Si", 0.8333, 0.5, 0.4166], ["Si", 0.0, 0.8333, 0.4166], ["Si", 0.0, 0.3333, 0.4166], ["C", 1.0, 0.5, 0.4035], ["C", 0.1667, 0.8333, 0.4035], ["C", 0.0, 0.0, 0.4035], ["C", 0.1667, 0.3333, 0.4035], ["C", 0.3333, 0.6667, 0.4035], ["C", 0.3333, 0.1667, 0.4035], ["C", 0.5, 0.5, 0.4035], ["C", 0.6667, 0.8333, 0.4035], ["C", 0.5, 1.0, 0.4035], ["C", 0.6667, 0.3333, 0.4035], ["C", 0.8333, 0.6667, 0.4035], ["C", 0.8333, 0.1667, 0.4035], ["Si", 1.0, 0.5, 0.3638], ["Si", 0.1667, 0.8333, 0.3638], ["Si", 0.0, 0.0, 0.3638], ["Si", 0.1667, 0.3333, 0.3638], ["Si", 0.3333, 0.6667, 0.3638], ["Si", 0.3333, 0.1667, 0.3638], ["Si", 0.5, 0.5, 0.3638], ["Si", 0.6667, 0.8333, 0.3638], ["Si", 0.5, 1.0, 0.3638], ["Si", 0.6667, 0.3333, 0.3638], ["Si", 0.8333, 0.6667, 0.3638], ["Si", 0.8333, 0.1667, 0.3638], ["C", 0.1667, 0.6667, 0.3505], ["C", 0.3333, 0.0, 0.3505], ["C", 0.1667, 0.1667, 0.3505], ["C", 0.3333, 0.5, 0.3505], ["C", 0.5, 0.8333, 0.3505], ["C", 0.5, 0.3333, 0.3505], ["C", 0.6667, 0.6667, 0.3505], ["C", 0.8333, 0.0, 0.3505], ["C", 0.6667, 0.1667, 0.3505], ["C", 0.8333, 0.5, 0.3505], ["C", 0.0, 0.8333, 0.3505], ["C", 0.0, 0.3333, 0.3505], ["H", 0.1667, 0.6667, 0.3281], ["H", 0.3333, 0.0, 0.3281], ["H", 0.1667, 0.1667, 0.3281], ["H", 0.3333, 0.5, 0.3281], ["H", 0.5, 0.8333, 0.3281], ["H", 0.5, 0.3333, 0.3281], ["H", 0.6667, 0.6667, 0.3281], ["H", 0.8333, 0.0, 0.3281], ["H", 0.6667, 0.1667, 0.3281], ["H", 0.8333, 0.5, 0.3281], ["H", 0.0, 0.8333, 0.3281], ["H", 0.0, 0.3333, 0.3281], ["Si", 0.9948, 0.4993, 0.0072], ["Si", 0.1661, 0.837, 0.0062], ["Si", 0.9986, 0.0048, 0.9994], ["Si", 0.1654, 0.3333, 0.0009], ["Si", 0.3383, 0.6663, 0.9974], ["Si", 0.3296, 0.1726, 0.9988], ["Si", 0.5058, 0.501, 0.0003], ["Si", 0.6673, 0.8333, 0.9978], ["Si", 0.4989, 0.999, 0.9974], ["Si", 0.6638, 0.3312, 0.9977], ["Si", 0.8377, 0.6688, 0.9986], ["Si", 0.8281, 0.1656, 0.0008], ["C", 0.1679, 0.6674, 0.0118], ["C", 0.334, 0.003, 0.0121], ["C", 0.1636, 0.1675, 0.0138], ["C", 0.3341, 0.5, 0.0123], ["C", 0.4993, 0.8334, 0.0118], ["C", 0.4994, 0.3323, 0.0134], ["C", 0.67, 0.6698, 0.0131], ["C", 0.8317, 0.0003, 0.0131], ["C", 0.6628, 0.1651, 0.0125], ["C", 0.8303, 0.4993, 0.0139], ["C", 0.0006, 0.8381, 0.0129], ["C", 0.9986, 0.3343, 0.0139], ["Si", 0.1678, 0.667, 0.0538], ["Si", 0.3341, 0.0014, 0.0528], ["Si", 0.1665, 0.1671, 0.0528], ["Si", 0.3347, 0.5002, 0.0523], ["Si", 0.5009, 0.8332, 0.0517], ["Si", 0.4998, 0.3329, 0.0524], ["Si", 0.6672, 0.6674, 0.0522], ["Si", 0.8323, 0.9994, 0.0524], ["Si", 0.6652, 0.1656, 0.0521], ["Si", 0.8312, 0.4989, 0.0534], ["Si", 0.9994, 0.8348, 0.0532], ["Si", 0.9991, 0.3326, 0.0538], ["C", 0.1667, 0.5, 0.0659], ["C", 0.3333, 0.8333, 0.0659], ["C", 0.1667, 1.0, 0.0659], ["C", 0.3333, 0.3333, 0.0659], ["C", 0.5, 0.6667, 0.0659], ["C", 0.5, 0.1667, 0.0659], ["C", 0.6667, 0.5, 0.0659], ["C", 0.8333, 0.8333, 0.0659], ["C", 0.6667, 1.0, 0.0659], ["C", 0.8333, 0.3333, 0.0659], ["C", 0.0, 0.6667, 0.0659], ["C", 0.0, 0.1667, 0.0659], ["Si", 0.1667, 0.5, 0.1057], ["Si", 0.3333, 0.8333, 0.1057], ["Si", 0.1667, 1.0, 0.1057], ["Si", 0.3333, 0.3333, 0.1057], ["Si", 0.5, 0.6667, 0.1057], ["Si", 0.5, 0.1667, 0.1057], ["Si", 0.6667, 0.5, 0.1057], ["Si", 0.8333, 0.8333, 0.1057], ["Si", 0.6667, 1.0, 0.1057], ["Si", 0.8333, 0.3333, 0.1057], ["Si", 0.0, 0.6667, 0.1057], ["Si", 0.0, 0.1667, 0.1057], ["C", 0.1667, 0.6667, 0.1189], ["C", 0.3333, 0.0, 0.1189], ["C", 0.1667, 0.1667, 0.1189], ["C", 0.3333, 0.5, 0.1189], ["C", 0.5, 0.8333, 0.1189], ["C", 0.5, 0.3333, 0.1189], ["C", 0.6667, 0.6667, 0.1189], ["C", 0.8333, 0.0, 0.1189], ["C", 0.6667, 0.1667, 0.1189], ["C", 0.8333, 0.5, 0.1189], ["C", 0.0, 0.8333, 0.1189], ["C", 0.0, 0.3333, 0.1189], ["Si", 0.1667, 0.6667, 0.1585], ["Si", 0.3333, 0.0, 0.1585], ["Si", 0.1667, 0.1667, 0.1585], ["Si", 0.3333, 0.5, 0.1585], ["Si", 0.5, 0.8333, 0.1585], ["Si", 0.5, 0.3333, 0.1585], ["Si", 0.6667, 0.6667, 0.1585], ["Si", 0.8333, 0.0, 0.1585], ["Si", 0.6667, 0.1667, 0.1585], ["Si", 0.8333, 0.5, 0.1585], ["Si", 0.0, 0.8333, 0.1585], ["Si", 0.0, 0.3333, 0.1585], ["C", 1.0, 0.5, 0.1716], ["C", 0.1667, 0.8333, 0.1716], ["C", 0.0, 0.0, 0.1716], ["C", 0.1667, 0.3333, 0.1716], ["C", 0.3333, 0.6667, 0.1716], ["C", 0.3333, 0.1667, 0.1716], ["C", 0.5, 0.5, 0.1716], ["C", 0.6667, 0.8333, 0.1716], ["C", 0.5, 1.0, 0.1716], ["C", 0.6667, 0.3333, 0.1716], ["C", 0.8333, 0.6667, 0.1716], ["C", 0.8333, 0.1667, 0.1716], ["Si", 1.0, 0.5, 0.2114], ["Si", 0.1667, 0.8333, 0.2114], ["Si", 0.0, 0.0, 0.2114], ["Si", 0.1667, 0.3333, 0.2114], ["Si", 0.3333, 0.6667, 0.2114], ["Si", 0.3333, 0.1667, 0.2114], ["Si", 0.5, 0.5, 0.2114], ["Si", 0.6667, 0.8333, 0.2114], ["Si", 0.5, 1.0, 0.2114], ["Si", 0.6667, 0.3333, 0.2114], ["Si", 0.8333, 0.6667, 0.2114], ["Si", 0.8333, 0.1667, 0.2114], ["C", 0.1667, 0.6667, 0.2246], ["C", 0.3333, 0.0, 0.2246], ["C", 0.1667, 0.1667, 0.2246], ["C", 0.3333, 0.5, 0.2246], ["C", 0.5, 0.8333, 0.2246], ["C", 0.5, 0.3333, 0.2246], ["C", 0.6667, 0.6667, 0.2246], ["C", 0.8333, 0.0, 0.2246], ["C", 0.6667, 0.1667, 0.2246], ["C", 0.8333, 0.5, 0.2246], ["C", 0.0, 0.8333, 0.2246], ["C", 0.0, 0.3333, 0.2246], ["H", 0.1667, 0.6667, 0.2471], ["H", 0.3333, 0.0, 0.2471], ["H", 0.1667, 0.1667, 0.2471], ["H", 0.3333, 0.5, 0.2471], ["H", 0.5, 0.8333, 0.2471], ["H", 0.5, 0.3333, 0.2471], ["H", 0.6667, 0.6667, 0.2471], ["H", 0.8333, 0.0, 0.2471], ["H", 0.6667, 0.1667, 0.2471], ["H", 0.8333, 0.5, 0.2471], ["H", 0.0, 0.8333, 0.2471], ["H", 0.0, 0.3333, 0.2471], ["O", 0.0255, 0.1522, 0.6734], ["N", 0.6265, 0.9647, 0.6626], ["O", 0.3329, 0.2975, 0.7003], ["O", 0.3102, 0.6827, 0.6082], ["Al", 0.6517, 0.1218, 0.6824], ["O", 0.6874, 0.0352, 0.8926], ["N", 0.2582, 0.4463, 0.6661], ["Ca", 0.969, 0.9511, 0.7011], ["Al", 0.5948, 0.2042, 0.7923], ["O", 0.6718, 0.3427, 0.6104], ["O", 0.4871, 0.7455, 0.8884], ["O", 0.3023, 0.7659, 0.7372], ["O", 0.6702, 0.8381, 0.9637], ["Ca", 0.0336, 0.7803, 0.8776], ["Al", 0.1785, 0.6269, 0.8261], ["Ca", 0.1381, 0.8244, 0.7524], ["Ca", 0.471, 0.0304, 0.7376], ["Al", 0.6864, 0.6646, 0.6333], ["Al", 0.1535, 0.3057, 0.6911], ["Al", 0.5374, 0.9005, 0.8673], ["Ca", 0.7965, 0.291, 0.93], ["O", 0.65, 0.3422, 0.8194], ["Al", 0.3709, 0.5582, 0.8773], ["Ca", 0.0035, 0.8428, 0.6408], ["Ca", 0.3486, 0.2902, 0.7519], ["O", 0.8504, 0.4827, 0.7132], ["O", 0.1559, 0.3292, 0.609], ["N", 0.9832, 0.4797, 0.8241], ["Ca", 0.2341, 0.6229, 0.6946], ["O", 0.0782, 0.1964, 0.7592], ["Ca", 0.8265, 0.1502, 0.8245], ["Ca", 0.9173, 0.7204, 0.8151], ["N", 0.9092, 0.9558, 0.8151], ["Al", 0.3106, 0.1085, 0.6965], ["N", 0.0603, 0.3698, 0.7136], ["Al", 0.6626, 0.8371, 0.6823], ["O", 0.9549, 0.1906, 0.9171], ["O", 0.2317, 0.4825, 0.9023], ["O", 0.4884, 0.9975, 0.9633], ["Al", 0.6834, 0.5135, 0.9506], ["O", 0.8101, 0.133, 0.61], ["O", 0.0116, 0.0046, 0.6103], ["Al", 0.809, 0.4289, 0.8426], ["O", 0.1844, 0.0074, 0.6701], ["O", 0.8095, 0.2944, 0.6704], ["Al", 0.8424, 0.6067, 0.7375], ["O", 0.2612, 0.5474, 0.8476], ["O", 0.7255, 0.1723, 0.7181], ["N", 0.9051, 0.9111, 0.8848], ["O", 0.5284, 0.509, 0.6061], ["N", 0.5753, 0.4795, 0.6564], ["N", 0.4887, 0.4835, 0.8692], ["Ca", 0.4017, 0.5399, 0.8113], ["Ca", 0.6107, 0.3573, 0.7099], ["N", 0.6694, 0.3414, 0.9625], ["Al", 0.8729, 0.0652, 0.8894], ["O", 0.7775, 0.7932, 0.6615], ["O", 0.6525, 0.5487, 0.7369], ["O", 0.6774, 0.5848, 0.9178], ["Al", 0.5247, 0.3564, 0.625], ["Al", 0.3118, 0.9638, 0.838], ["O", 0.7464, 0.9059, 0.7153], ["O", 0.3358, 0.6585, 0.9636], ["N", 0.8305, 0.6622, 0.6135], ["N", 0.888, 0.5931, 0.7745], ["Al", 0.1338, 0.3752, 0.7485], ["Ca", 0.6314, 0.4801, 0.783], ["O", 0.3146, 0.175, 0.9656], ["Ca", 0.146, 0.1174, 0.7977], ["Al", 0.6433, 0.4728, 0.8876], ["O", 0.1424, 0.322, 0.9666], ["Al", 0.4858, 0.8807, 0.8034], ["N", 0.6146, 0.2964, 0.9012], ["Al", 0.4358, 0.484, 0.6799], ["Al", 0.0081, 0.0138, 0.8504], ["O", 0.1683, 0.8284, 0.6095], ["Al", 0.8822, 0.3405, 0.7064], ["Ca", 0.6864, 0.721, 0.8608], ["O", 0.992, 0.0165, 0.9648], ["Ca", 0.9749, 0.2848, 0.6413], ["Ca", 0.5033, 0.8353, 0.9347], ["N", 0.813, 0.5772, 0.8632], ["O", 0.173, 0.7746, 0.8419], ["Ca", 0.8214, 0.0833, 0.75], ["O", 0.6608, 0.6677, 0.8085], ["N", 0.6087, 0.8863, 0.8334], ["N", 0.4488, 0.0108, 0.8669], ["N", 0.318, 0.706, 0.7984], ["Al", 0.9922, 0.171, 0.9513], ["O", 0.3655, 0.3207, 0.8006], ["O", 0.8453, 0.1784, 0.9669], ["Ca", 0.0531, 0.3908, 0.8705], ["O", 0.65, 0.8119, 0.6104], ["Ca", 0.8349, 0.4924, 0.6461], ["O", 0.5047, 0.6669, 0.6917], ["O", 0.9791, 0.1631, 0.8593], ["O", 0.2624, 0.0498, 0.7317], ["O", 0.7851, 0.2472, 0.7844], ["Ca", 0.8316, 0.8184, 0.9338], ["Al", 0.1493, 0.6647, 0.6231], ["N", 0.188, 0.0396, 0.843], ["N", 0.4822, 0.1234, 0.6876], ["Ca", 0.567, 0.7011, 0.7389], ["Ca", 0.3744, 0.0008, 0.6434], ["O", 0.5215, 0.5035, 0.9664], ["N", 0.3677, 0.1875, 0.6136], ["O", 0.0053, 0.4993, 0.6096], ["O", 0.9618, 0.7797, 0.7258], ["O", 0.5158, 0.9895, 0.6089], ["Ca", 0.4204, 0.2717, 0.8436], ["Al", 0.6579, 0.9751, 0.6257], ["Ca", 0.3494, 0.5216, 0.6254], ["Ca", 0.4576, 0.1597, 0.9364], ["Al", 0.2716, 0.6328, 0.7636], ["Al", 0.716, 0.8524, 0.8066], ["O", 0.5473, 0.2538, 0.7597], ["O", 0.081, 0.4839, 0.7674], ["Ca", 0.3312, 0.4637, 0.9394], ["Ca", 0.1789, 0.1717, 0.6384], ["Al", 0.9253, 0.4495, 0.7865], ["N", 0.3331, 0.5063, 0.7522], ["Al", 0.621, 0.1656, 0.8783], ["N", 0.4408, 0.0271, 0.8039], ["N", 0.8525, 0.6659, 0.9642], ["O", 0.7891, 0.2716, 0.8606], ["O", 0.6307, 0.8954, 0.7775], ["O", 0.1053, 0.6624, 0.6577]]}, "definitions": "The barrier for holes is the channel's valence edge less the insulator's, and that for electrons is the insulator's conduction edge less the channel's. By our own rule, the glass's valence edge passes over one filled level for every 20 anions, which in oxides usually puts it 0.2 to 0.7 eV under the highest, and with nitrogen can put it further. Its conduction edge passes over up to as many empty levels that are spread over fewer than ten atoms.", "run_times": ["r²SCAN and HSE06 on the channel's crystal (8 atoms): 8 s on 16 vCPUs (Intel Xeon).", "melt, quench and vibrations of the glass with PET-MAD, 6 runs (121 atoms): 930 to 2,177 s each on 4 vCPUs (AMD EPYC, Intel Xeon).", "r²SCAN relaxation of the glass in the DFT code, 6 runs (121 atoms): 100 to 358 s each on 16 vCPUs (AMD EPYC, Intel Xeon).", "levels of the glass in the DFT code, once with HSE06 and twice with dielectric-dependent PBE0, 6 runs (121 atoms): 218 to 533 s each on 16 vCPUs (AMD EPYC, Intel Xeon).", "melt and quench of the insulator on the channel with PET-MAD, 10 runs (295 atoms): 823 to 1,951 s each on 16 vCPUs (AMD EPYC, Intel Xeon).", "r²SCAN relaxation of the stack in the DFT code, 10 runs (391 atoms): 175 to 945 s each on 16 vCPUs (AMD EPYC, Intel Xeon)."]}